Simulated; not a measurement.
{"formula": "C3H8N10O", "space_group": "P-1", "property": "electric field gradients and quadrupole couplings", "method": {"name": "r²SCAN+rVV10", "program": "dft", "known_error": "In our tests on 74 crystals, 83 quadrupole couplings of various elements lay typically 10% from the measured ones, and within 25% four times in five, though small ones can be far off."}, "notes": ["The gradients are for atoms at rest. Vzz is the tensor's principal value of largest size. A coupling is the size of eQVzz/h, for the isotope's tabulated quadrupole moment Q (Stone, IAEA, INDC(NDS)-0833, 2021). A site's number counts its element's sites in the structure's order.", "Our tests had no ²H, and no ¹⁴N in a molecule. Where water or a CH₃, NH₃ or NH₄ group turns, a measured coupling is an average, and can be far smaller.", "The remaining notes are on the crystal's structure and ground state.", "In a crystal of molecules, the gap in r²SCAN+rVV10 was typically 35 to 45% narrower than by G₀W₀ in our tests."], "caution": "Some of these results are doubtful; see the notes after them.", "values": {"sites": {"C1": {"Vzz_1e21_V_per_m2": 1.21, "asymmetry": 0.98}, "C2": {"Vzz_1e21_V_per_m2": -2.86, "asymmetry": 0.05}, "C3": {"Vzz_1e21_V_per_m2": -1.65, "asymmetry": 0.72}, "H1": {"Vzz_1e21_V_per_m2": 3.32, "asymmetry": 0.18, "isotope": "2H", "quadrupole_coupling_size_MHz": 0.229, "highest_NQR_line_MHz": 0.182}, "H2": {"Vzz_1e21_V_per_m2": 3.3, "asymmetry": 0.16, "isotope": "2H", "quadrupole_coupling_size_MHz": 0.228, "highest_NQR_line_MHz": 0.18}, "H3": {"Vzz_1e21_V_per_m2": 3.22, "asymmetry": 0.2, "isotope": "2H", "quadrupole_coupling_size_MHz": 0.222, "highest_NQR_line_MHz": 0.178}, "H4": {"Vzz_1e21_V_per_m2": 2.26, "asymmetry": 0.25, "isotope": "2H", "quadrupole_coupling_size_MHz": 0.156, "highest_NQR_line_MHz": 0.127}, "H5": {"Vzz_1e21_V_per_m2": 3.24, "asymmetry": 0.17, "isotope": "2H", "quadrupole_coupling_size_MHz": 0.224, "highest_NQR_line_MHz": 0.178}, "H6": {"Vzz_1e21_V_per_m2": 2.59, "asymmetry": 0.23, "isotope": "2H", "quadrupole_coupling_size_MHz": 0.179, "highest_NQR_line_MHz": 0.144}, "H7": {"Vzz_1e21_V_per_m2": 2.62, "asymmetry": 0.08, "isotope": "2H", "quadrupole_coupling_size_MHz": 0.181, "highest_NQR_line_MHz": 0.14}, "H8": {"Vzz_1e21_V_per_m2": 2.81, "asymmetry": 0.19, "isotope": "2H", "quadrupole_coupling_size_MHz": 0.194, "highest_NQR_line_MHz": 0.155}, "O": {"Vzz_1e21_V_per_m2": 13.2, "asymmetry": 0.67, "isotope": "17O", "quadrupole_coupling_size_MHz": 8.15, "highest_NQR_line_MHz": 2.28}, "N1": {"Vzz_1e21_V_per_m2": -8.79, "asymmetry": 0.36, "Vzz_axis": "at 90° to its shortest bond (to C)", "isotope": "14N", "quadrupole_coupling_size_MHz": 4.35, "highest_NQR_line_MHz": 3.65}, "N2": {"Vzz_1e21_V_per_m2": -7.82, "asymmetry": 0.85, "Vzz_axis": "at 88° to the line to its nearest atom, an H", "isotope": "14N", "quadrupole_coupling_size_MHz": 3.86, "highest_NQR_line_MHz": 3.72}, "N3": {"Vzz_1e21_V_per_m2": -12.4, "asymmetry": 0.93, "Vzz_axis": "at 63° to the line to its nearest atom, an H", "isotope": "14N", "quadrupole_coupling_size_MHz": 6.11, "highest_NQR_line_MHz": 6.0}, "N4": {"Vzz_1e21_V_per_m2": -8.37, "asymmetry": 0.57, "Vzz_axis": "at 54° to its shortest bond (to N)", "isotope": "14N", "quadrupole_coupling_size_MHz": 4.14, "highest_NQR_line_MHz": 3.69}, "N5": {"Vzz_1e21_V_per_m2": -7.1, "asymmetry": 0.63, "Vzz_axis": "at 88° to the line to its nearest atom, an H", "isotope": "14N", "quadrupole_coupling_size_MHz": 3.51, "highest_NQR_line_MHz": 3.19}, "N6": {"Vzz_1e21_V_per_m2": -11.9, "asymmetry": 0.87, "Vzz_axis": "at 64° to the line to its nearest atom, an H", "isotope": "14N", "quadrupole_coupling_size_MHz": 5.89, "highest_NQR_line_MHz": 5.7}, "N7": {"Vzz_1e21_V_per_m2": -8.28, "asymmetry": 0.99, "isotope": "14N", "quadrupole_coupling_size_MHz": 4.09, "highest_NQR_line_MHz": 4.09}, "N8": {"Vzz_1e21_V_per_m2": -8.01, "asymmetry": 0.84, "Vzz_axis": "at 45° to its shortest bond (to N)", "isotope": "14N", "quadrupole_coupling_size_MHz": 3.96, "highest_NQR_line_MHz": 3.8}, "N9": {"Vzz_1e21_V_per_m2": 6.97, "asymmetry": 0.78, "Vzz_axis": "at 49° to its shortest bond (to C)", "isotope": "14N", "quadrupole_coupling_size_MHz": 3.45, "highest_NQR_line_MHz": 3.26}, "N10": {"Vzz_1e21_V_per_m2": -9.11, "asymmetry": 0.37, "Vzz_axis": "at 89° to its shortest bond (to N)", "isotope": "14N", "quadrupole_coupling_size_MHz": 4.5, "highest_NQR_line_MHz": 3.79}}}, "structure": {"cell": {"a": 5.983, "b": 6.815, "c": 10.613, "alpha": 78.38, "beta": 89.49, "gamma": 65.55}, "sites": [["C", "2i", 0.0496, 0.2529, -0.0008], ["C", "2i", 0.2233, 0.7092, 0.1526], ["C", "2i", 0.4245, 0.8085, 0.6437], ["H", "2i", 0.094, 0.4346, 0.7121], ["H", "2i", 0.1255, 0.9533, 0.4055], ["H", "2i", 0.1326, 0.722, 0.4949], ["H", "2i", 0.1902, 0.7836, 0.8537], ["H", "2i", 0.2327, 0.1635, 0.7406], ["H", "2i", 0.2641, 0.2268, 0.1566], ["H", "2i", 0.3011, 0.6936, 0.2478], ["H", "2i", 0.3891, 0.2492, 0.0045], ["O", "2i", 0.2343, 0.8738, 0.7044], ["N", "2i", 0.0074, 0.2808, 0.8695], ["N", "2i", 0.1532, 0.7539, 0.9504], ["N", "2i", 0.1793, 0.296, 0.783], ["N", "2i", 0.2071, 0.2957, 0.4218], ["N", "2i", 0.2496, 0.2374, 0.0582], ["N", "2i", 0.2357, 0.7901, 0.4411], ["N", "2i", 0.3238, 0.7296, 0.0451], ["N", "2i", 0.3416, 0.2951, 0.5163], ["N", "2i", 0.3411, 0.2344, 0.3214], ["N", "2i", 0.4282, 0.7697, 0.5215]], "relaxed_in": "r²SCAN+rVV10", "starting_structure": "a measured one from the Crystallography Open Database"}, "ground_state": {"method": "r²SCAN+rVV10", "program": "dft", "energy_above_hull_meV_per_atom": 272, "magnetic_order": "none"}, "notes_on_the_results": {"notes": ["By Löwdin's projections, N10's p orbital along the axis of Vzz holds 1.52 electrons, and the two across it 1.09 each on average; N3's p orbital along the axis of Vzz holds 1.79 electrons, and the two across it 1.16 each on average; N6's p orbital along the axis of Vzz holds 1.77 electrons, and the two across it 1.17 each on average. These counts move charge from anions to cations, so they compare only between sites with like neighbours, and to about 0.03 electron. In our tests such counts followed large changes of a gradient, but not always those of about 10%.", "Where the asymmetry is near 1, Vzz's sign and axis say little.", "The remaining notes are on the crystal's structure and ground state.", "Its volume ends 6% smaller than in the measured structure from which it began. The calculation leaves out thermal and zero-point expansion."]}, "run_times": {"this_property": ["r²SCAN+rVV10 single point with electric field gradients (44 atoms, 120 k-points): 18 s on 16 vCPUs (Intel Xeon).", "r²SCAN+rVV10 single point (44 atoms, 120 k-points): 18 s on 16 vCPUs (AMD EPYC).", "Together these used 9.6 vCPU-minutes."]}}